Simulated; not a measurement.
{"formula": "CaMg2Ga2", "space_group": "C2/m", "property": "plasma frequency and Fermi velocity", "method": {"name": "r²SCAN", "program": "The DFT code and BoltzTraP2 26.3.1", "known_error": "In our tests on 28 metals, its plasma frequencies missed the measured ones by 13% in the median and were mostly too high, most of all in the magnets Fe and FeSn, at 1.7 and 2.6 times the measured."}, "notes": ["BoltzTraP2 interpolated the bands from 531 irreducible k-points. The sums over the Fermi surface are at 300 K, without spin–orbit coupling. The plasma frequency is Drude's, unscreened. All electrons are taken to have one mean free path λ, which isn't calculated. Correlations that make electrons heavier are left out."], "caution": "The crystal's structure or ground state is in some doubt; see the notes after the results.", "values": {"plasma_frequency_eV": 4.72, "rms_fermi_velocity_1e5_m_per_s": 7.11, "resistivity_times_mean_free_path_1e-16_ohm_m2": 16.3, "lowest_plasma_frequency_eV": 4.61, "highest_plasma_frequency_eV": 4.89, "resistivity_times_mean_free_path_along_best_axis_1e-16_ohm_m2": 14.6, "resistivity_times_mean_free_path_along_worst_axis_1e-16_ohm_m2": 17.4}, "structure": {"cell": {"a": 11.162, "b": 4.145, "c": 5.203, "beta": 103.45}, "sites": [["Ca", "2a", 0, 0, 0], ["Mg", "4i", 0.3568, 0, 0.4302], ["Ga", "4i", 0.2758, 0, 0.8839]], "relaxed_in": "r²SCAN", "starting_structure": "a calculated one from the Alexandria database"}, "ground_state": {"method": "r²SCAN", "program": "dft", "energy_above_hull_meV_per_atom": 51, "magnetic_order": "none"}, "notes_on_the_results": {"notes": ["The plasma frequency is 4.89 eV at 3° from the normal to the ab plane, 4.64 along b and 4.61 at 3° from a, with a root mean square of 4.72. On their own k-mesh, these sums have 0.39 states per eV and atom at the Fermi level.", "The resistivity times λ is 14.6 × 10⁻¹⁶ Ω m² at 19° from the normal to the ab plane, 17.3 at 19° from a and 17.4 along b, with a harmonic mean of 16.3.", "The remaining notes are on the crystal's structure and ground state.", "The crystal lies 51 meV per atom above another structure of this formula, one from Alexandria in space group I4/mmm."]}, "run_times": {"this_property": ["r²SCAN single point with band energies (5 atoms, 420 k-points, bands at 199 k-points): 18 s on 4 vCPUs (Intel Xeon).", "r²SCAN single point with band energies, 2 runs (5 atoms, 420 k-points): 5 s (bands at 531 k-points) and 5 s (bands at 320 k-points) on 16 vCPUs (AMD EPYC).", "BoltzTraP2, band interpolation and Boltzmann transport, 2 runs (5 atoms, 3 bands): 8 s (199 irreducible k-points) and 9 s (531 irreducible k-points) on 4 vCPUs (AMD EPYC).", "Together these used 5.0 vCPU-minutes."]}}